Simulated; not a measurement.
{"formula": "ZnNi2AsO6", "space_group": "P1", "property": "refractive index and optical absorption", "method": {"name": "r²SCAN+U by independent particles, moved to HSE06's gap, without excitons, local fields, phonons or spin–orbit coupling", "program": "dft", "known_error": "We have no test on magnets, and in our tests on 54 other crystals with direct gaps over 1.2 eV, it missed the refractive index measured below the gap by 3% on average."}, "notes": ["The onsets share the error of HSE06's gap. In our tests on 44 magnetic insulators of 3d metals, HSE06 missed the measured gap, mostly an edge of absorption, by 0.7 eV on average, and was usually too wide.", "The remaining notes are on the crystal's structure and ground state.", "In our tests on oxides of divalent Mn or Ni, the gap in r²SCAN with a U was mostly too narrow, by up to 1.8 eV.", "r²SCAN+U can choose the wrong magnetic order, or give one to a crystal that really has none."], "caution": "Some of these results are doubtful; see the notes after them.", "values": {"refractive_index_at_long_wavelengths": 2.33, "electronic_permittivity": 5.45, "refractive_index_at_589_nm": 2.8, "refractive_index_at_589_nm_by_polarisation": {"at 54° from b": 2.26, "at 15° from c": 2.82, "at 16° from a": 3.24}, "birefringence_at_long_wavelengths": 0.429, "birefringence_at_589_nm": 0.975, "abbe_number": null, "onset_of_direct_absorption_at_1_per_μm_eV": 2.19, "onset_above_band_gap_eV": 0.04, "onset_of_direct_absorption_at_10_per_μm_eV": 2.23, "direct_absorption_at_589_nm_per_μm": 0, "efficiency_of_an_ideal_solar_cell_0.5_μm_thick_by_direct_absorption_percent": 18.4}, "structure": {"cell": {"a": 4.888, "b": 4.946, "c": 5.302, "alpha": 116.77, "beta": 90.06, "gamma": 118.56}, "sites": [["Zn", "1a", 0, 0, 0], ["Ni", "1a", 0.213, 0.4283, 0.6292], ["Ni", "1a", 0.7256, 0.4585, 0.1721], ["As", "1a", 0.5263, 0.0507, 0.5714], ["O", "1a", 0.1585, 0.6006, 0.3846], ["O", "1a", 0.3258, 0.2523, 0.8356], ["O", "1a", 0.422, 0.2279, 0.3734], ["O", "1a", 0.6029, 0.9461, 0.845], ["O", "1a", 0.7815, 0.9437, 0.3626], ["O", "1a", 0.9125, 0.5119, 0.8295]], "relaxed_in": "r²SCAN+U (U = 2.4 eV on Ni)", "starting_structure": "a calculated one from the Alexandria database"}, "ground_state": {"method": "r²SCAN+U", "program": "dft", "energy_above_hull_meV_per_atom": 43, "magnetic_order": "antiferromagnetic"}, "notes_on_the_results": {"notes": ["Every transition is moved up by 1.40 eV, which makes the least direct gap 2.19 eV, as in HSE06. The band gap in HSE06 is 2.15 eV, and without phonons nothing is absorbed between the two.", "The transition across r²SCAN+U's least direct gap is weak: its Kane energy 2|p|²/m is 0.04 eV, as a mean over polarisations. No transition at that point up to 3.0 eV higher has a mean Kane energy of 1 eV. But absorption is strong just above that gap, so the transition across the least direct gap doesn't describe the edge.", "The polarisations' onsets lie close together: their spread, from where one reaches 1 per μm to where all do, is 0.01 eV.", "Up to 9 eV, the mean ε₂, smoothed, has peaks of 2.6 at 2.3 eV, 5.7 at 2.8 eV and 3.4 at 5.3 eV.", "The mean index rises by 0.0392 from 656 to 486 nm, for an Abbe number of 46.1, which doesn't count, since the crystal absorbs at or near those wavelengths.", "Sunlight (AM1.5G) offers 11.6 mA/cm² above the band gap of 2.15 eV, of which a film 500 nm thick on a mirror, with no reflection at its front, absorbs 10.8. With only the radiative loss of a perfect absorber with that gap, a film's efficiency would be 18.4%. That is as uncertain as the absorption near the edge.", "The shift exceeds the gap that it corrects, so the strength of the absorption near the edge is uncertain. Where that absorption is strong, the index is uncertain too, even at long wavelengths. In a magnet one shift for all transitions is crude, and those within an ion's own shell, which colour many such crystals, are missing."]}, "run_times": {"this_property": ["HSE06 single point with band energies (20 atoms, 40 k-points, bands at 8 k-points, spin-polarised): 1.7 min on 16 vCPUs (AMD EPYC).", "r²SCAN+U single point with independent-particle optics, 2 runs (20 atoms, 224 k-points, spin-polarised): 1.7 min (1 k-point for the optics, 45 empty bands) and 42 min (68 empty bands) on 16 vCPUs (AMD EPYC).", "Together these used 12 vCPU-hours."]}}